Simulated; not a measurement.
{"formula": "BaMnO3", "space_group": "R-3m", "property": "effective masses", "method": {"name": "r²SCAN+U without spin–orbit coupling or phonons, as the bare bands' conductivity masses, averaged over each edge's carriers at 300 K", "program": "The DFT code and BoltzTraP2 26.3.1"}, "notes": ["A carrier's mass is the harmonic mean over directions.", "The distance to the next band is the least at one k-point, among the states within 0.1 eV of the edge.", "The moments are held in their order, which a real crystal may have lost at 300 K. Another order, even of nearly the same energy, can halve or double a heavy mass.", "These masses can depend strongly on the U, and with the same U two codes differed by a quarter in one of our tests. Real carriers in such a crystal may hop as small polarons, which are left out.", "The remaining notes are on the crystal's structure and ground state.", "In our tests on oxides, the gap in r²SCAN with a U missed measured ones by 0.5 eV on average, and was about as often too wide as too narrow.", "r²SCAN+U can choose the wrong magnetic order, or give one to a crystal that really has none."], "caution": "Some of these results are doubtful; see the notes after them.", "structure": {"cell": {"a": 5.673, "c": 20.963}, "sites": [["Ba", "3a", 0, 0, 0], ["Ba", "6c", 0, 0, 0.2193], ["Mn", "3b", 0, 0, 0.5], ["Mn", "6c", 0, 0, 0.3813], ["O", "9e", 0.5, 0, 0], ["O", "18h", 0.1469, 0.8531, 0.5585]], "relaxed_in": "r²SCAN+U (U = 1.7 eV on Mn)", "starting_structure": "a calculated one from the Materials Project"}, "values": {"electron_mass_mₑ": 8.4, "electron_masses_by_direction_mₑ": {"in the ab plane": 6.0, "along c": 45}, "electron_density_of_states_mass_mₑ": 15, "effective_density_of_conduction_states_at_300_K_per_cm3": 1.4e+21, "distance_to_the_next_conduction_band_of_its_spin_eV": 0.0, "hole_mass_mₑ": 3.2, "hole_masses_by_direction_mₑ": {"in the ab plane": 3.1, "along c": 3.4}, "hole_density_of_states_mass_mₑ": 2.7, "effective_density_of_valence_states_at_300_K_per_cm3": 1.1e+20, "distance_to_the_next_valence_band_of_its_spin_eV": 0.02}, "ground_state": {"method": "r²SCAN+U", "program": "dft", "energy_above_hull_meV_per_atom": 0, "magnetic_order": "antiferromagnetic"}, "notes_on_the_results": {"notes": ["HSE06 puts a band edge in another valley, so the masses may differ from these.", "The magnetic cell is twice as large as the crystal's primitive cell. That folds the bands, so the next band can be the same one, brought from another wavevector."], "on_the_method": {"known_error": "We have no test on magnets or on bands as narrow as its electrons' and holes', whose masses depend strongly on the functional and the U, and whose real carriers often hop as small polarons."}}, "run_times": {"this_property": ["r²SCAN+U single point with band energies, 6 runs (30 atoms, 98 k-points, spin-polarised): from 13 s (bands at 1 k-point) to 1.8 min (bands at 320 k-points) on 16 vCPUs (AMD EPYC), summing to 5.5 min.", "BoltzTraP2, band interpolation and Boltzmann transport (30 atoms, 32 bands, 210 irreducible k-points): 9 s on 4 vCPUs (AMD EPYC).", "Together these used 88 vCPU-minutes."]}}